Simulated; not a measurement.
{"formula": "CuMnSbO6", "space_group": "P4_2nm", "property": "magnetic ground state among collinear orders", "method": {"name": "r²SCAN+U (U = 1.7 eV on Mn)", "program": "dft", "known_error": "On oxides and halides with a U in our tests, it told rightly whether a magnet has a net moment or is an antiferromagnet in 158 of 184, missed measured ordered moments by 0.3 μB on average, and gave an order to 10 of 11 that really have none. Its competing phases and elements may have used one too. Put on one zero, their energies agreed within 0.13 meV per atom in nine of ten, but about one magnetic run in fifty ended in another state."}, "notes": ["The moments are spins alone, and a site's is that within a sphere whose radius is about 0.4 of its atom's shortest bond.", "A label such as O1 counts that element's sites, in the structure's order.", "The values with spin–orbit coupling rest on a further run, with no atom moved and the spins started along c. All the others leave it out.", "r²SCAN binds monovalent Cu in oxides too weakly against divalent Cu and the metal, by about 0.1 eV for each Cu atom in our test against measurement. So it makes Cu₂O unstable against CuO and Cu, though the real one is stable."], "caution": "Some of these results are doubtful; see the notes after them.", "structure": {"cell": {"a": 4.517, "c": 8.99}, "sites": [["Cu", "2a", 0, 0, 0], ["Mn", "2a", 0, 0, 0.3321], ["Sb", "2a", 0, 0, 0.6675], ["O", "4c", 0.1892, 0.1892, 0.1715], ["O", "4c", 0.1921, 0.1921, 0.4951], ["O", "4c", 0.2012, 0.2012, 0.8336]], "relaxed_in": "r²SCAN+U (U = 1.7 eV on Mn)", "starting_structure": "a calculated one from the Alexandria database"}, "values": {"magnetic_order": "antiferromagnetic", "kind_of_order_is_decided_in_this_method": true, "net_moment_μB_per_formula_unit": 0.0, "site_moments_μB": {"Cu": [1.03, -1.03], "Mn": [2.59, -2.59], "O1": [0.12, -0.12], "O2": [0.09, -0.09], "O3": [0.11, -0.11]}, "with_spin_orbit": {"sizes_of_spin_moments_μB": {"Cu": 1.03, "Mn": 2.59}}, "without_it_on_the_same_k_points": {"sizes_of_spin_moments_μB": {"Cu": 1.03, "Mn": 2.59}}, "list_of_orders": [{"order": "spins opposed in all of the Cu–Mn pairs at 2.99 Å, half at 3.53 Å, half of the Cu–Cu pairs at 4.52 Å and all of the Cu–Mn pairs at 6.00 Å", "energy_meV_per_magnetic_atom": -26}, {"order": "the ground state's order (spins opposed in all of the Cu–Mn pairs at 2.99 Å, half at 3.53 Å, half of the Cu–Cu pairs at 4.52 Å and none of the Cu–Mn pairs at 6.00 Å)", "energy_meV_per_magnetic_atom": -26}, {"order": "spins opposed in none of the Cu–Mn pairs at 2.99 Å, half at 3.53 Å, half of the Cu–Cu pairs at 4.52 Å and all of the Cu–Mn pairs at 6.00 Å", "energy_meV_per_magnetic_atom": -19.4}, {"order": "Cu opposed to Mn (spins opposed in all of the Cu–Mn pairs at 2.99 Å, all at 3.53 Å, none of the Cu–Cu pairs at 4.52 Å and all of the Cu–Mn pairs at 6.00 Å)", "energy_meV_per_magnetic_atom": -0.6}, {"order": "parallel spins", "energy_meV_per_magnetic_atom": 0}]}, "ground_state": {"method": "r²SCAN+U", "program": "dft", "energy_above_hull_meV_per_atom": 22}, "notes_on_the_results": {"notes": ["By their coarse meshes of k-points, the list's energies can be several meV off.", "Spins are opposed in all of the Cu–Mn pairs at 2.99 Å and in half at 3.53 Å. The spins form (101) layers 1.3 to 2.7 Å apart, two up and two down.", "This is the lowest state found from 20 collinear starts. The list's distances and energies, per Cu or Mn atom, are from rougher runs with fewer k-points, on the structure relaxed from parallel spins. With the two compared states relaxed and with the full k-points, this state lies 27 meV per Cu or Mn atom below parallel spins. The list leaves out further states, from −19.3 up. In the list, the state at 0 is a metal.", "In its magnetic order, a distortion shifts atoms by up to 0.02 Å, which is averaged out in the structure that is given.", "The crystal has moments on Cu, which has no U, and in our tests on such compounds the gap in r²SCAN+U was typically a third of HSE06's."]}}